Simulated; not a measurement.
{"formula": "LiTaIr2", "space_group": "Fm-3m", "property": "Mössbauer parameters", "of": {"nucleus": "193Ir"}, "method": {"name": "r²SCAN", "program": "dft", "known_error": "In our tests its isomer shifts missed 7 measured ones by 0.12 mm/s on average, of a range of 2.5, but none was in an alloy."}, "notes": ["The parameters are for atoms at rest. They are calculated with harder PAW data than usual. Velocities are for the γ ray of 73 keV.", "The isomer shift is against Ir metal, from the density at the nucleus by a straight line that is fitted to the measured shifts of 7 sites. So few sites make the known error itself unsure, and five of them are complex ions, which we calculated in salts of our own choice.", "The values leave out spin–orbit coupling."], "values": {"sites": {"Ir": {"isomer_shift_mm_per_s": 0.96, "quadrupole_splitting_mm_per_s": 0}}}, "structure": {"cell": {"a": 6.116}, "sites": [["Li", "4a", 0, 0, 0], ["Ta", "4b", 0.5, 0.5, 0.5], ["Ir", "8c", 0.25, 0.25, 0.25]], "relaxed_in": "r²SCAN", "starting_structure": "a calculated one from the Materials Project"}, "ground_state": {"method": "r²SCAN", "program": "dft", "energy_above_hull_meV_per_atom": 0, "magnetic_order": "none"}, "notes_on_the_results": {"notes": ["By Löwdin's projections, Ir's d orbitals hold 8.02 electrons. These counts move charge from anions to cations, so they compare only between sites with like neighbours, and to about 0.03 electron."]}, "run_times": {"this_property": ["r²SCAN single point with electric field gradients, 2 runs (4 atoms, 800 eV cutoff): 38 s (19×19×19 k-mesh) and 85 s (26×26×26 k-mesh) on 4 vCPUs (Intel Xeon).", "r²SCAN single point (4 atoms, 15×15×15 k-mesh): 11 s on 4 vCPUs (Intel Xeon).", "Together these used 8.9 vCPU-minutes."]}}